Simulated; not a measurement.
{"title": "Pd dissolved in NbSi₂", "series": ["Guests in NbSi₂, between the sites", "Guests in NbSi₂, on the Nb site", "Guests in NbSi₂, on the Si site", "Pd in silicides, between the sites", "Pd in silicides, on a metal's site", "Pd in silicides, on a non-metal's site"], "method": "Plane-wave PAW DFT in our DFT code, in a neutral periodic cell of the ideal crystal, of fixed size, at 0 K, with no zero-point energy or spin–orbit coupling. The learned potential PET-OMat-S 1.0 proposed starting structures, and gives none of the values. r²SCAN relaxed them with quicker settings: a 2×2×2 k-mesh, a smearing of 0.2 eV, coarser grids, larger cores for a host's late metals, and plane waves that fade out around 390 eV. r²SCAN's energies are single points at those structures, on a 5×5×5 mesh (interpolated from a coarser one) with that cutoff at 390 eV and a search for lower electronic and magnetic states, and are extrapolated from a smearing of 0.1 eV to none. PBEsol, RPBE and optB86b-vdW gave single points on the coarse mesh, with spin only where r²SCAN has moments and with those structures stretched to each one's own lattice, and take r²SCAN's correction for the mesh.", "definitions": "A solution energy is that of putting one guest atom in the crystal, and is positive where that costs energy. The guest comes from face-centred cubic Pd. A removed host atom goes to a reservoir at either of two limits. Each is where the host meets that pure element (body-centred cubic Nb; diamond-cubic Si) or, if that comes first, where the other element's vacancies cost nothing. Each method has its own limits, which are named as in r²SCAN. These are outer bounds, which ignore antisites, the host's other compounds and any that the guest would form. A relaxation volume is by how much the defect would swell the crystal at a fixed shape (which the bulk modulus also assumes), from the cell's pressure. The strain energy is roughly what that swelling would take off the solution energy, and hasn't been taken off. A route's highest saddle includes the making of any vacancy, and so is its activation energy in equilibrium, along its easiest direction. Routes and sites that aren't listed aren't compared, and may be lower.", "known_errors": "These solution energies haven't been checked against measurements. Interstitials' barriers in compounds haven't been checked against measurements. In compounds, activation energies were on average 51% off the measured ones, and 9 of 10 were too high. That misses our mark for the values. In tests, a final mesh 1.6 times as dense moved 9 solution energies by 0.03 eV on average (0.9% of their size, and 0.06 eV at most). Cells of twice the size moved 15 solution energies by 0.05 eV on average (1.4% of their size, and 0.19 eV at most). VASP in our DFT code's place moved 9 solution energies by 0.01 eV on average (0.3% of their size, and 0.03 eV at most).", "doubts": ["Some of these results are doubtful; see the notes after them."], "host": {"name": "NbSi₂", "structure": "CrSi₂ type", "space_group": "P6_222 (180)", "r²SCAN lattice constants, Å": [4.795, 4.795, 6.582], "r²SCAN bulk modulus, GPa": 185, "supercell": "162 sites, at least 13.16 Å from their images", "formation energy, eV per atom": {"r²SCAN": -0.54, "PBEsol": -0.66, "RPBE": -0.53, "optB86b-vdW": -0.53}, "r²SCAN mean Bader charges, e": {"Nb": 0.9, "Si": -0.45}, "r²SCAN chemical potentials, in eV from the pure elements'": {"Nb-rich": {"Nb": 0.0, "Si": -0.8}, "Si-rich": {"Nb": -1.61, "Si": 0.0}}}, "sites": {"on the Nb site": {"solution energy, eV": {"against pure Nb": {"r²SCAN": 2.12, "PBEsol": 1.79, "RPBE": 1.83, "optB86b-vdW": 1.83}, "Nb-rich": {"r²SCAN": 2.12, "PBEsol": 1.79, "RPBE": 1.83, "optB86b-vdW": 1.83}, "Si-rich": {"r²SCAN": 0.52, "PBEsol": -0.19, "RPBE": 0.25, "optB86b-vdW": 0.24}}, "agreement": "r²SCAN, PBEsol, RPBE and optB86b-vdW put its value against pure Nb from 1.79 to 2.12 eV, a spread of 16% of r²SCAN's value.", "in r²SCAN": {"guest's nearest atoms' distances, Å": {"Si": [2.62, 2.62, 2.62, 2.62, 2.78, 2.78, 2.78, 2.78, 2.94, 2.94], "Nb": [3.24, 3.24, 3.24, 3.25]}, "guest's Bader charge, e": -0.52, "guest's Bader volume, Å³": 16.9, "guest's moment, μB": 0.0, "relaxation volume, Å³": -1.7, "those distances in the perfect crystal, Å": {"Si": [2.61, 2.61, 2.61, 2.61, 2.74, 2.74, 2.74, 2.74, 2.84, 2.84], "Nb": [3.25, 3.25, 3.25, 3.25]}, "guest's distance from the site, Å": 0.0, "largest move of a host atom, Å": 0.1, "strain energy of the fixed cell, eV": 0.0, "atoms around the guest (x y z from it, Å)": "Si -1.22 0.64 -2.22; Si -1.22 -0.64 2.23; Si 1.23 -0.64 -2.22; Si 1.23 0.64 2.23; Si -2.42 1.36 0.03; Si -2.42 -1.36 -0.02; Si 2.43 -1.36 0.03; Si 2.43 1.36 -0.02; Si 0.00 2.94 0.00; Si 0.00 -2.94 0.00; Nb -1.20 -2.07 -2.19; Nb 1.20 2.07 -2.19; Nb -1.20 2.07 2.19; Nb 1.20 -2.07 2.19"}}, "on the Si site": {"solution energy, eV": {"against pure Si": {"r²SCAN": 1.13, "PBEsol": 1.18, "RPBE": 1.01, "optB86b-vdW": 1.0}, "Nb-rich": {"r²SCAN": 0.33, "PBEsol": 0.19, "RPBE": 0.22, "optB86b-vdW": 0.2}, "Si-rich": {"r²SCAN": 1.13, "PBEsol": 1.18, "RPBE": 1.01, "optB86b-vdW": 1.0}}, "agreement": "r²SCAN, PBEsol, RPBE and optB86b-vdW put its value against pure Si from 1.00 to 1.18 eV, a spread of 16% of r²SCAN's value.", "in r²SCAN": {"guest's nearest atoms' distances, Å": {"Si": [2.53, 2.53, 2.61, 2.7, 2.7, 3.17, 3.17, 3.28, 3.28], "Nb": [2.71, 2.71, 2.82, 2.82, 2.88]}, "guest's Bader charge, e": -0.81, "guest's Bader volume, Å³": 16.3, "guest's moment, μB": 0.0, "relaxation volume, Å³": 5.1, "those distances in the perfect crystal, Å": {"Si": [2.56, 2.56, 2.63, 2.84, 2.84, 3.16, 3.16], "Nb": [2.61, 2.61, 2.74, 2.74, 2.84]}, "guest's distance from the site, Å": 0.04, "largest move of a host atom, Å": 0.12, "strain energy of the fixed cell, eV": 0.01, "atoms around the guest (x y z from it, Å)": "Si -1.16 0.62 2.16; Si -0.03 -1.32 -2.16; Si -2.26 -1.30 0.00; Si 0.08 2.70 0.01; Si 2.38 -1.28 -0.01; Nb 0.01 1.44 -2.29; Nb 1.25 -0.71 2.30; Nb -2.43 1.42 0.00; Nb 0.01 -2.82 0.01; Nb 2.49 1.44 0.00; Si -2.30 -0.02 -2.18; Si -1.17 -1.98 2.18; Si 2.44 0.00 -2.19; Si 1.22 2.12 2.19"}}, "added, as an interstitial": {"solution energy, eV": {"r²SCAN": 2.62, "PBEsol": 2.66, "RPBE": 2.6, "optB86b-vdW": 2.55}, "agreement": "r²SCAN, PBEsol, RPBE and optB86b-vdW put it from 2.55 to 2.66 eV, a spread of 4% of r²SCAN's value.", "in r²SCAN": {"form": "The guest lies off the sites, 1.71 Å from the nearest.", "guest's nearest atoms' distances, Å": {"Si": [2.21, 2.21, 2.21, 2.21], "Nb": [2.73, 2.73, 2.73, 2.73]}, "guest's Bader charge, e": -2.21, "guest's Bader volume, Å³": 19.1, "guest's moment, μB": 0.0, "relaxation volume, Å³": 24.1, "atoms around the guest (x y z from it, Å)": "Si 1.36 -1.08 -1.36; Si -1.36 1.08 -1.36; Si 1.36 1.09 1.36; Si -1.36 -1.09 1.36; Nb -1.20 2.18 1.13; Nb 1.20 -2.18 1.14; Nb -1.21 -2.17 -1.14; Nb 1.21 2.17 -1.14", "strain energy of the fixed cell, eV": 0.14}}}, "compared": {"Nb-rich": {"lowest of these sites": {"r²SCAN": "Si site", "PBEsol": "Si site", "RPBE": "Si site", "optB86b-vdW": "Si site"}, "each route's highest saddle over the guest on its lowest site, eV": {"as an interstitial": {"r²SCAN": 3.63, "PBEsol": 3.75, "RPBE": 3.6, "optB86b-vdW": 3.62}, "by Nb vacancies": {"r²SCAN": 10.27, "PBEsol": 10.04, "RPBE": 9.52, "optB86b-vdW": 9.67}, "by Si vacancies": {"r²SCAN": 2.27, "PBEsol": 2.43, "RPBE": 2.09, "optB86b-vdW": 2.21}}, "lowest of these routes": {"r²SCAN": "by Si vacancies", "PBEsol": "by Si vacancies", "RPBE": "by Si vacancies", "optB86b-vdW": "by Si vacancies"}}, "Si-rich": {"lowest of these sites": {"r²SCAN": "Nb site", "PBEsol": "Nb site", "RPBE": "Nb site", "optB86b-vdW": "Nb site"}, "each route's highest saddle over the guest on its lowest site, eV": {"as an interstitial": {"r²SCAN": 3.44, "PBEsol": 4.13, "RPBE": 3.57, "optB86b-vdW": 3.58}, "by Nb vacancies": {"r²SCAN": 6.86, "PBEsol": 6.47, "RPBE": 6.32, "optB86b-vdW": 6.44}, "by Si vacancies": {"r²SCAN": 3.68, "PBEsol": 4.79, "RPBE": 3.63, "optB86b-vdW": 3.78}}, "lowest of these routes": {"r²SCAN": "as an interstitial", "PBEsol": "as an interstitial", "RPBE": "as an interstitial", "optB86b-vdW": "as an interstitial"}}}, "notes_on_the_results": {"doubts": ["The route by Nb vacancies has doubts, which its own record lists."]}, "run_times": ["r²SCAN relaxation of the perfect supercell, in our DFT code (162 atoms): 75 s on 16 vCPUs (AMD EPYC).", "r²SCAN single points at the full cutoff, on the fine mesh with a search for lower electronic states, and on the coarse mesh, in our DFT code, 7 runs (162 to 163 atoms): 33 to 48 s each on one H100.", "single points in PBEsol, RPBE, optB86b-vdW, in our DFT code, 4 runs (162 to 163 atoms): 12 to 29 s each on one H100.", "relaxations of a reference crystal or molecule in each functional, in our DFT code, 8 runs (1 to 9 atoms): 5 to 38 s each on 8 vCPUs (AMD EPYC, Intel Xeon).", "a search for single sites' forms with the learned potential PET-OMat-S 1.0, which only proposes structures, 2 runs (162 atoms): 66 to 73 s each on 4 vCPUs (AMD EPYC).", "r²SCAN relaxations of one site, in our DFT code, 2 runs (162 atoms): 152 to 192 s each on 8 vCPUs (AMD EPYC 9755).", "a search for forms and paths with the learned potential PET-OMat-S 1.0, which only proposes structures (163 atoms): 818 s on 8 vCPUs (Intel Xeon).", "a stretch of the search for the lowest path, which is many r²SCAN relaxations and elastic bands, in our DFT code (163 atoms): 194 s on one H100."]}